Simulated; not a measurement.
{"formula": "MnSO4", "space_group": "C2/c", "property": "electric field gradients and quadrupole couplings", "method": {"name": "r²SCAN+U (U = 1.7 eV on Mn)", "program": "dft", "known_error": "In our tests on 74 crystals, none a known magnet or with a U, 83 quadrupole couplings lay typically 10% from the measured ones, but small ones can be far off, and in four salts with nearly degenerate d orbitals Fe's Mössbauer splittings were mostly 1.6 to 3 times too large."}, "notes": ["The gradients are for atoms at rest. Vzz is the tensor's principal value of largest size. A coupling is the size of eQVzz/h, for the isotope's tabulated quadrupole moment Q (Stone, IAEA, INDC(NDS)-0833, 2021). A site's number counts its element's sites in the structure's order.", "The gradients are those of the magnetic state, whose order, uneven filling of the orbitals or slight distortion can give a site a gradient or an asymmetry that the structure's symmetry forbids. Where it makes a site's atoms differ, the largest is given. An NQR line leaves out the hyperfine field of that order, which would split it.", "The remaining notes are on the crystal's structure and ground state.", "In our tests on oxides of divalent Mn or Ni, the gap in r²SCAN with a U was mostly too narrow, by up to 1.8 eV.", "r²SCAN+U can choose the wrong magnetic order, or give one to a crystal that really has none."], "caution": "Some of these results are doubtful; see the notes after them.", "structure": {"cell": {"a": 7.955, "b": 5.357, "c": 7.566, "beta": 97.1}, "sites": [["Mn", "4c", 0.25, 0.25, 0], ["S", "4e", 0, 0.1165, 0.25], ["O", "8f", 0.0083, 0.2719, 0.09], ["O", "8f", 0.1559, 0.0396, 0.7732]], "relaxed_in": "r²SCAN+U (U = 1.7 eV on Mn)", "starting_structure": "a calculated one from the Open Quantum Materials Database"}, "values": {"sites": {"Mn": {"Vzz_1e21_V_per_m2": 12.8, "asymmetry": 0.03, "Vzz_axis": "at 89° to its shortest bond (to O)", "isotope": "55Mn", "quadrupole_coupling_size_MHz": 102, "highest_NQR_line_MHz": 30.7}, "S": {"Vzz_1e21_V_per_m2": -0.92, "asymmetry": 0.86, "isotope": "33S", "quadrupole_coupling_size_MHz": 1.55, "highest_NQR_line_MHz": 0.865}, "O1": {"Vzz_1e21_V_per_m2": 13.2, "asymmetry": 0.22, "isotope": "17O", "quadrupole_coupling_size_MHz": 8.16, "highest_NQR_line_MHz": 2.42}, "O2": {"Vzz_1e21_V_per_m2": 13.5, "asymmetry": 0.24, "isotope": "17O", "quadrupole_coupling_size_MHz": 8.37, "highest_NQR_line_MHz": 2.48}}}, "ground_state": {"method": "r²SCAN+U", "program": "dft", "energy_above_hull_meV_per_atom": 85, "magnetic_order": "antiferromagnetic"}, "notes_on_the_results": {"notes": ["Among the atoms of Mn, Vzz lies along 2 different directions.", "By Löwdin's projections, Mn's d orbitals hold 5.17 electrons, and dxy + dx²−y² − (dxz + dyz)/2 − dz² is +0.08, with z along the axis of Vzz. These counts move charge from anions to cations, so they compare only between sites with like neighbours, and to about 0.03 electron. A positive imbalance makes Vzz more positive, but uneven p orbitals, which aren't counted, often outweigh it.", "Where the asymmetry is near 1, Vzz's sign and axis say little.", "The remaining notes are on the crystal's structure and ground state.", "The crystal lies 85 meV per atom above another structure of this formula, a measured one (COD 1538523) in space group Cmcm."]}, "run_times": {"this_property": ["r²SCAN+U single point with electric field gradients (24 atoms, 128 k-points, spin-polarised): 35 s on 16 vCPUs (Intel Xeon).", "r²SCAN+U single point (24 atoms, 128 k-points, spin-polarised): 34 s on 16 vCPUs (Intel Xeon).", "Together these used 18 vCPU-minutes."]}}